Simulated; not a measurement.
{"about": "The threshold displacement energy is the least kinetic energy that one atom of a crystal has to be given for a defect to be left behind. It decides which ions and electrons damage the crystal in plasma etching, ion implantation and electron microscopy, and it depends strongly on the direction of the kick.", "case": "N off the threefold axes, bonded to 3 Si, in Si3N4 (β-Si₃N₄ structure), kicked in one direction (random direction 5, along [−0.28 −0.4 0.68 1], 27° from pointing at a bonded neighbour)", "series": ["Displacing N off the threefold axes, bonded to 3 Si, in Si3N4 (β-Si₃N₄ structure), as the kick's direction (indexed in hexagonal axes) changes", "Displacing an atom X off the threefold axes, bonded to 3 A, in crystals A3X4 of the β-Si₃N₄ structure, with the kick's direction fixed (random direction 5, along [−0.28 −0.4 0.68 1], 27° from pointing at a bonded neighbour), as the crystal changes"], "method": "Born–Oppenheimer molecular dynamics in r²SCAN, in VASP (plane waves to 400 eV, the PAW files Si_GW, N_GW_new, the Γ point alone, no spin, and Gaussian smearing of 0.1 eV), in a cell of 182 atoms at the lattice constants of r²SCAN. One atom of the relaxed crystal is given the kick, and our own velocity Verlet integrator moves the atoms on VASP's forces. Friction on the half of the atoms that lie farthest from the kick stands in for the rest of the crystal. A trajectory ends once every atom is back on a site of its own element, though not necessarily its first one, or once the damage has stopped changing. What is left is then relaxed, and counts as damage if an atom is still out of place and the cell lies over 0.5 eV above the perfect one. The kick is raised in strides of 20%, or more while no atom gets far, and the first stride that leaves damage is halved. Where an atom first went over 1.8 bonds and came back, at under two thirds of the threshold, the kicks 9.5% on either side are tried too.", "limits": "The nuclei are classical and start at rest, with no thermal or zero-point motion, which would blur the threshold. The electrons stay in their lowest state without spin, so excited states and doping play no part. The cell as a whole is neutral, though a vacancy and an interstitial in it can take opposite charges. Damage counts as lasting if it's still there at the end, however small the barrier to its healing, so much of it may not survive at room temperature. A stronger kick doesn't always leave more damage, and a narrow window of damage can be missed between the kicks that were tried, or below them.", "tests_of_the_method": "The cell's size, the friction and the rules for ending a trajectory were tested without DFT, on 180 thresholds in eight classical models of Si, diamond, SiC, GaN, CdTe, quartz and MgO, against longer runs in cells of about 4,000 atoms with no friction, and with the damage relaxed in both. Of the thresholds for any damage, 60% were the same and 86% within 20%, but 8% differed by over a factor of 1.5, and those for a vacancy and an interstitial did about as well. In the same models a search in steps of 9.5% found a lower window of damage in a tenth of the cases, a median 30% lower. The PAW files' errors at short range are from two free atoms' energy in r²SCAN, in VASP at 400 eV, less that with all electrons, in PySCF. Of 24 relaxed vacancy–interstitial pairs that were drawn at random (in Al2O3, AlN, GaAs, Ge, MgO, Si3N4, SiC, SiGe, SiO2), and run for 0.5 ps at about 250 K, 24 lasted. ", "lab_check": "In crystals of this sort these thresholds haven't been checked against measurements. In oxides, the same method's least thresholds for O came out 60% and 72% under two measured ones.", "crystal_in_r²SCAN": {"name": "Si3N4 (β-Si₃N₄ structure)", "axes_in_which_directions_are_indexed_Å": {"a": [7.602, 0.0, 0.0], "b": [-3.801, 6.584, 0.0], "c": [0.0, 0.0, 2.905]}, "volume_per_atom_Å³": 10.39, "masses_Da": {"Si": 28.08, "N": 14.01}, "shortest_distance_between_the_supercell's_images_Å": 13.2, "the_struck_atom's_bonds_Å": {"Si": [1.73, 1.74, 1.74]}, "the_struck_atom's_Bader_charge": -2.31, "mean_Bader_charges": {"Si": 3.08, "N": -2.31}}, "direction": {"name": "random direction 5, along [−0.28 −0.4 0.68 1], 27° from pointing at a bonded neighbour", "unit_vector": [-0.387, -0.853, 0.351], "atoms_near_its_line": [{"element": "Si", "ahead_Å": 1.54, "aside_Å": 0.79}, {"element": "N", "ahead_Å": 2.76, "aside_Å": 0.52}, {"element": "Si", "ahead_Å": 3.97, "aside_Å": 1.19}]}, "threshold_displacement_energy_in_r²SCAN": {"for_any_lasting_damage": {"eV": 26.0, "between_eV": [24.8, 27.1]}, "for_a_vacancy_and_an_interstitial": {"eV": 26.0, "between_eV": [24.8, 27.1]}, "about": "Each is the middle of the two kicks that it lies between. The second needs an empty site: one that is left over when as many sites as possible are each given an atom of their own, within 0.8 of their shortest bond, or 0.65 for an atom of another element that has a nearer site. The second is usually sought up to three times the first, or 153 eV. The first also counts switched bonds and swapped atoms, if they cost over 0.5 eV. Either counts damage among any of the crystal's elements, and not only the struck one."}, "kicks_tried_in_r²SCAN": [{"kick_eV": 11.9, "outcome": "no damage: the crystal healed", "farthest_move_of_the_struck_atom_Å": 1.06, "most_kinetic_energy_of_another_atom_eV": 3.3, "fs": 109, "steps": 51, "drift_in_energy_as_percent_of_the_kick": 2.5}, {"kick_eV": 17.2, "outcome": "no damage: the crystal healed", "farthest_move_of_the_struck_atom_Å": 1.61, "most_kinetic_energy_of_another_atom_eV": 4.9, "fs": 103, "steps": 49, "drift_in_energy_as_percent_of_the_kick": 0.9}, {"kick_eV": 20.6, "outcome": "no damage: the crystal healed", "farthest_move_of_the_struck_atom_Å": 2.63, "most_kinetic_energy_of_another_atom_eV": 5.8, "fs": 208, "steps": 93, "drift_in_energy_as_percent_of_the_kick": 1.4}, {"kick_eV": 24.8, "outcome": "no damage: the crystal healed", "farthest_move_of_the_struck_atom_Å": 3.53, "most_kinetic_energy_of_another_atom_eV": 7.0, "fs": 327, "steps": 130, "drift_in_energy_as_percent_of_the_kick": 1.0}, {"kick_eV": 27.1, "outcome": "damage (empty sites: 1 N; atoms between sites or sharing one: 2 N and 1 Si)", "farthest_move_of_the_struck_atom_Å": 4.94, "most_kinetic_energy_of_another_atom_eV": 7.6, "stored_energy_eV": 10.11, "fs": 246, "steps": 108, "drift_in_energy_as_percent_of_the_kick": 0.4}, {"kick_eV": 29.7, "outcome": "damage (empty sites: 1 N; atoms between sites or sharing one: 1 N and 1 Si)", "farthest_move_of_the_struck_atom_Å": 6.33, "most_kinetic_energy_of_another_atom_eV": 8.2, "stored_energy_eV": 10.12, "fs": 257, "steps": 120, "drift_in_energy_as_percent_of_the_kick": 0.5}], "course_of_the_weakest_damaging_kick_in_r²SCAN": {"kick_eV": 27.1, "columns": ["fs", "the struck atom's distance from its site, Å", "its kinetic energy, eV", "the cell's potential energy, eV"], "rows": [[2.33, 0.44, 22.44, 4.57], [3.51, 0.63, 16.42, 10.16], [5.44, 0.87, 10.18, 12.87], [7.92, 1.08, 11.85, 7.28], [11.44, 1.4, 9.85, 9.95], [17.18, 1.91, 7.03, 13.41], [26.26, 2.71, 5.53, 15.61], [39.96, 3.66, 2.81, 19.67], [58.09, 4.6, 1.31, 18.98], [88.11, 4.92, 0.32, 18.47], [130.17, 4.8, 0.32, 17.4], [196.84, 4.86, 0.03, 15.63]], "highest_potential_energy": {"eV": 20.25, "as_percent_of_the_kick": 75, "fs": 45.1, "the_struck_atom's_distance_from_its_site_Å": 3.96}, "most_kinetic_energy_of_another_atom": {"element": "Si", "eV": 7.55, "fs": 8.8}, "closest_approaches_Å": {"N–N": 1.37, "N–Si": 1.2, "Si–Si": 2.29}, "error_of_the_PAW_files_for_two_free_atoms_that_close_as_percent_of_the_kick": {"N–N": 0.1, "N–Si": 0.0}}, "what_it_leaves_in_r²SCAN": {"kick_eV": 27.1, "the_struck_atom_ends": "sharing a site of N with an atom of N, 4.8 Å from its start", "empty_sites": [{"element": "N", "from_the_struck_atom's_site_Å": 0.0}], "atoms_out_of_place": 3, "those_atoms": [{"atom": "the struck N (number 8)", "moved_Å": 4.75, "nearest_site": "N", "from_that_site_Å": 0.47, "from_the_nearest_empty_site_or_its_periodic_image_Å": 4.75, "shares_that_site_with_number": 151, "neighbours_Å": [["N", 1.6], ["Si", 1.71], ["Si", 1.87], ["Si", 1.9]]}, {"atom": "another N (number 151)", "moved_Å": 1.13, "nearest_site": "N", "from_that_site_Å": 1.13, "from_the_nearest_empty_site_or_its_periodic_image_Å": 5.89, "shares_that_site_with_number": 8, "neighbours_Å": [["N", 1.6], ["Si", 1.76], ["Si", 1.78], ["Si", 2.05]]}, {"atom": "another Si (number 112)", "moved_Å": 0.87, "nearest_site": "Si", "from_that_site_Å": 0.87, "from_the_nearest_empty_site_or_its_periodic_image_Å": 2.6, "neighbours_Å": [["N", 1.68], ["N", 1.7], ["N", 1.7], ["N", 1.96], ["Si", 2.52]]}], "atoms_that_took_a_like_atom's_site": 0, "stored_energy_eV": 10.11, "stored_as_percent_of_the_kick": 37}, "energies_by_method": {"about": "Single points in VASP, without spin, on the r²SCAN structures from the kick of 27.1 eV, each less the perfect cell's energy in the same method. They show how far the methods agree on the energies behind the threshold, and aren't thresholds themselves.", "potential_energy_of_its_highest_frame": {"r²SCAN": {"eV": 20.25}, "PBEsol": {"eV": 18.57, "percent_over_r²SCAN": -8.3}, "RPBE": {"eV": 18.72, "percent_over_r²SCAN": -7.5}, "HSE06": {"eV": 20.4, "percent_over_r²SCAN": 0.8}, "with_other_settings": {"r²SCAN on four k-points": {"eV": 20.26, "percent_over_r²SCAN": 0.1}}, "the_methods_agree_on_its_sign": true}, "energy_stored_in_the_relaxed_damage": {"r²SCAN": {"eV": 10.11}, "PBEsol": {"eV": 9.18, "percent_over_r²SCAN": -9.3}, "RPBE": {"eV": 9.45, "percent_over_r²SCAN": -6.6}, "HSE06": {"eV": 9.99, "percent_over_r²SCAN": -1.2}, "with_other_settings": {"r²SCAN on four k-points": {"eV": 10.12, "percent_over_r²SCAN": 0.1}}, "the_methods_agree_on_its_sign": true}, "spin": "In r²SCAN, a start from parallel moments on the atoms around the damage finds no lower state with spin."}, "projectiles_from_r²SCAN's_threshold_for_any_damage": {"about": "The least energy with which each could hand a free atom of this element 26.0 eV, in one head-on collision. These aren't a real ion's thresholds: it loses energy on its way in and pushes on several atoms at once, but in a compound can hand on more by way of another element's atom.", "ions_eV": {"H": 104.0, "He": 37.6, "B": 26.4, "F": 26.6, "Ar": 33.8, "As": 49.0, "Xe": 74.6}, "electron_keV": 145.0}, "further_tests": ["In one r²SCAN trajectory at about 260 K, the relaxed damage from the kick of 27.1 eV was still there after 0.5 ps."], "structures": {"about": "Lengths are in Å, positions are Cartesian, and atoms are counted from 0.", "primitive_cell": {"symbols": ["Si", "Si", "Si", "Si", "Si", "Si", "N", "N", "N", "N", "N", "N", "N", "N"], "cell": [[7.6021, 0.0, 0.0], [-3.8011, 6.5836, 0.0], [0.0, 0.0, 2.9051]], "positions": [[-1.592, 5.0628, 2.1788], [5.3931, 1.5208, 0.7263], [3.5885, 3.9102, 0.7263], [0.2125, 2.6735, 2.1788], [1.3795, 5.431, 2.1788], [2.4215, 1.1527, 0.7263], [0.0, 4.3891, 2.1788], [3.8011, 2.1945, 0.7263], [2.3935, 0.2036, 2.1788], [1.4075, 6.38, 0.7263], [-2.428, 4.6126, 0.7263], [6.229, 1.9711, 2.1788], [2.7806, 4.409, 2.1788], [1.0204, 2.1746, 0.7263]]}, "struck_atom_of_the_primitive_cell": 8, "supercell_in_primitive_vectors": [[2, 1, 0], [1, -1, 1], [1, 0, -4]], "struck_atom_of_the_supercell": {"number": 8, "starts_at": [2.394, 0.204, 2.179]}, "supercell_after_the_kick_of_27.1_eV": {"symbols": ["Si", "Si", "Si", "Si", "Si", "Si", "N", "N", "N", "N", "N", "N", "N", "N", "Si", "Si", "Si", "Si", "Si", "Si", "N", "N", "N", "N", "N", "N", "N", "N", "Si", "Si", "Si", "Si", "Si", "Si", "N", "N", "N", "N", "N", "N", "N", "N", "Si", "Si", "Si", "Si", "Si", "Si", "N", "N", "N", "N", "N", "N", "N", "N", "Si", "Si", "Si", "Si", "Si", "Si", "N", "N", "N", "N", "N", "N", "N", "N", "Si", "Si", "Si", "Si", "Si", "Si", "N", "N", "N", "N", "N", "N", "N", "N", "Si", "Si", "Si", "Si", "Si", "Si", "N", "N", "N", "N", "N", "N", "N", "N", "Si", "Si", "Si", "Si", "Si", "Si", "N", "N", "N", "N", "N", "N", "N", "N", "Si", "Si", "Si", "Si", "Si", "Si", "N", "N", "N", "N", "N", "N", "N", "N", "Si", "Si", "Si", "Si", "Si", "Si", "N", "N", "N", "N", "N", "N", "N", "N", "Si", "Si", "Si", "Si", "Si", "Si", "N", "N", "N", "N", "N", "N", "N", "N", "Si", "Si", "Si", "Si", "Si", "Si", "N", "N", "N", "N", "N", "N", "N", "N", "Si", "Si", "Si", "Si", "Si", "Si", "N", "N", "N", "N", "N", "N", "N", "N"], "cell": [[11.4032, 6.5836, 0.0], [11.4032, -6.5836, 2.9051], [7.6021, 0.0, -11.6204]], "positions": [[-1.6, 5.09, 2.18], [5.39, 1.51, 0.74], [3.59, 3.91, 0.73], [0.19, 2.72, 2.19], [1.4, 5.46, 2.18], [2.41, 1.17, 0.88], [0.0, 4.44, 2.14], [3.81, 2.2, 0.74], [-1.26, 1.55, 4.91], [1.46, 6.42, 0.7], [-2.43, 4.63, 0.72], [6.23, 1.93, 2.18], [2.79, 4.42, 2.18], [1.01, 2.2, 0.75], [6.05, 4.92, -6.51], [12.99, 1.52, -7.98], [11.2, 3.92, -7.99], [7.8, 2.76, -6.49], [9.07, 5.5, -6.56], [9.99, 1.2, -8.11], [7.73, 4.5, -6.63], [11.41, 2.2, -8.0], [9.97, 0.22, -6.63], [9.1, 6.44, -8.02], [5.17, 4.63, -8.01], [13.84, 1.95, -6.54], [10.44, 4.45, -6.54], [8.62, 2.25, -8.0], [5.99, 5.1, -3.62], [13.0, 1.51, -5.09], [11.2, 3.91, -5.09], [7.79, 2.66, -3.65], [8.97, 5.42, -3.66], [10.02, 1.16, -5.14], [7.58, 4.39, -3.66], [11.41, 2.19, -5.11], [10.0, 0.21, -3.67], [9.07, 6.41, -5.09], [5.07, 4.82, -5.02], [13.83, 1.96, -3.64], [10.39, 4.41, -3.64], [8.64, 2.18, -5.08], [6.01, 5.05, -0.72], [13.0, 1.51, -2.2], [11.2, 3.91, -2.19], [7.81, 2.66, -0.74], [8.96, 5.43, -0.76], [10.02, 1.16, -2.21], [7.6, 4.37, -0.74], [11.41, 2.2, -2.19], [10.0, 0.21, -0.75], [9.01, 6.38, -2.2], [5.16, 4.63, -2.16], [13.83, 1.97, -0.74], [10.37, 4.41, -0.74], [8.63, 2.19, -2.19], [6.0, 5.05, 2.19], [12.96, 1.54, 0.68], [11.13, 3.9, 0.7], [7.8, 2.65, 2.17], [8.94, 5.39, 2.14], [10.0, 1.14, 0.71], [7.58, 4.35, 2.14], [11.38, 2.19, 0.71], [9.99, 0.21, 2.17], [8.99, 6.37, 0.7], [5.17, 4.62, 0.73], [13.76, 2.25, 2.17], [10.35, 4.39, 2.16], [8.62, 2.17, 0.72], [13.61, 5.06, -6.52], [20.56, 1.56, -7.95], [18.72, 3.92, -7.98], [15.41, 2.67, -6.53], [16.55, 5.45, -6.52], [17.6, 1.15, -7.99], [15.19, 4.38, -6.53], [18.98, 2.21, -8.0], [17.61, 0.22, -6.54], [16.53, 6.31, -8.04], [12.79, 4.61, -7.98], [21.42, 2.03, -6.55], [17.97, 4.44, -6.53], [16.22, 2.18, -7.99], [13.62, 5.06, -3.6], [20.6, 1.57, -5.08], [18.79, 3.93, -5.09], [15.42, 2.66, -3.63], [16.57, 5.43, -3.63], [17.63, 1.14, -5.06], [15.2, 4.37, -3.6], [19.0, 2.22, -5.09], [17.62, 0.17, -3.64], [16.56, 6.39, -5.06], [12.79, 4.61, -5.06], [21.43, 2.01, -3.63], [17.98, 4.42, -3.63], [16.23, 2.17, -5.08], [13.61, 5.06, -0.69], [20.61, 1.55, -2.18], [18.79, 3.91, -2.18], [15.43, 2.65, -0.74], [16.57, 5.41, -0.71], [17.64, 1.12, -2.2], [15.19, 4.36, -0.68], [19.01, 2.2, -2.18], [17.67, 0.22, -0.71], [16.57, 6.35, -2.15], [12.78, 4.62, -2.15], [21.44, 2.0, -0.72], [17.98, 4.4, -0.72], [16.23, 2.15, -2.18], [13.59, 4.19, 2.18], [20.62, 1.52, 0.71], [18.81, 3.92, 0.73], [15.56, 2.62, 2.18], [16.59, 5.43, 2.19], [17.68, 1.13, 0.73], [15.26, 4.32, 2.19], [19.03, 2.21, 0.74], [17.63, 0.19, 2.19], [16.57, 6.36, 0.74], [12.76, 4.54, 0.74], [21.45, 1.97, 2.16], [17.98, 4.4, 2.18], [16.24, 2.1, 0.72], [21.21, 5.08, -6.57], [28.21, 1.51, -8.02], [26.41, 3.91, -7.98], [23.03, 2.68, -6.52], [24.19, 5.42, -6.53], [25.27, 1.12, -7.97], [22.8, 4.39, -6.56], [26.61, 2.19, -7.99], [25.21, 0.19, -6.51], [24.19, 6.37, -7.99], [20.36, 4.56, -8.01], [29.03, 1.97, -6.58], [25.58, 4.39, -6.54], [23.83, 2.11, -7.97], [21.22, 5.07, -3.65], [28.16, 1.43, -5.19], [26.41, 3.9, -5.08], [23.03, 2.68, -3.62], [24.2, 5.42, -3.63], [25.23, 1.14, -5.06], [22.81, 4.4, -3.63], [26.62, 2.18, -5.08], [25.19, 0.21, -3.6], [24.22, 6.37, -5.09], [20.38, 4.64, -5.11], [28.91, 2.94, -3.07], [25.59, 4.39, -3.63], [23.82, 2.17, -5.08], [21.22, 5.07, -0.74], [28.23, 1.58, -2.19], [26.4, 3.93, -2.16], [23.03, 2.69, -0.71], [24.2, 5.44, -0.72], [25.24, 1.16, -2.14], [22.81, 4.41, -0.71], [26.6, 2.2, -2.15], [25.19, 0.2, -0.68], [24.23, 6.37, -2.18], [20.38, 4.62, -2.19], [29.06, 1.88, -0.66], [25.57, 4.39, -0.7], [23.82, 2.17, -2.16], [21.22, 5.07, 2.18], [28.2, 1.48, 0.75], [26.4, 3.89, 0.74], [23.03, 2.68, 2.19], [24.2, 5.43, 2.18], [25.23, 1.14, 0.79], [22.81, 4.4, 2.18], [26.61, 2.18, 0.77], [25.17, 0.2, 2.28], [24.26, 6.41, 0.75], [20.38, 4.63, 0.72], [29.04, 1.94, 2.2], [25.58, 4.4, 2.19], [23.83, 2.18, 0.75]]}}, "run_times": ["r²SCAN relaxation of the crystal's own cell in VASP (14 atoms): 129 s on 16 vCPUs (Intel Xeon).", "r²SCAN relaxation in VASP (182 atoms): 429 s on 32 vCPUs (AMD EPYC).", "a leg of a r²SCAN trajectory in VASP, 12 runs (182 atoms): 473 to 3,700 s each on 32 vCPUs (AMD EPYC, Intel Xeon).", "r²SCAN relaxation after a trajectory, in VASP, 2 runs (182 atoms): 644 to 679 s each on 32 vCPUs (AMD EPYC).", "single points in VASP (r²SCAN, PBEsol, RPBE), 3 runs (182 atoms): 270 to 2,126 s each on 32 vCPUs (AMD EPYC).", "single point in VASP (r²SCAN), 4 runs (182 atoms): 405 to 1,276 s each on 32 vCPUs (AMD EPYC, Intel Xeon).", "single points in VASP (r²SCAN, HSE06), 3 runs (182 atoms): 1,009 to 1,336 s each on 32 vCPUs (AMD EPYC, Intel Xeon).", "r²SCAN single point in VASP, with Bader's charges by critic2 (182 atoms): 214 s on 32 vCPUs (AMD EPYC)."]}